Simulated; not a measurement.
{"formula": "La6NiRh2", "space_group": "P2_1/c", "property": "magnetic ground state among collinear orders", "method": {"name": "r²SCAN", "program": "dft", "known_error": "On metals with no moment on V to Ni or in an f shell in our tests, it told rightly whether a magnet has a net moment or is an antiferromagnet in 4 of 7, gave moments to 7 of 18 that have no magnetic order, and made weak magnets' moments several times too large. Its competing phases and elements may have used any of our builds. Put on one zero, their energies agreed within 0.13 meV per atom in nine of ten, but about one magnetic run in fifty ended in another state."}, "notes": ["The moments are spins alone, and a site's is that within a sphere whose radius is about 0.4 of its atom's shortest bond.", "A label such as La1 counts that element's sites, in the structure's order."], "caution": "Some of these results are doubtful; see the notes after them.", "structure": {"cell": {"a": 6.868, "b": 7.419, "c": 12.339, "beta": 120.81}, "sites": [["La", "4e", 0.0814, 0.0609, 0.2502], ["La", "4e", 0.2652, 0.6765, 0.0843], ["La", "4e", 0.3871, 0.1747, 0.0669], ["Ni", "2a", 0, 0, 0], ["Rh", "4e", 0.3271, 0.1156, 0.7847]], "relaxed_in": "r²SCAN", "starting_structure": "a calculated one from the Alexandria database"}, "values": {"magnetic_order": "ferromagnetic", "kind_of_order_is_decided_in_this_method": false, "net_moment_μB_per_formula_unit": 0.78, "magnetisation_T": 0.034, "site_moments_μB": {"La1": 0.04, "La2": 0.04}, "spin_polarisation_at_fermi_level_percent": -2}, "ground_state": {"method": "r²SCAN", "program": "dft", "energy_above_hull_meV_per_atom": 44}, "notes_on_the_results": {"notes": ["The polarisation is averaged over about 0.1 eV, and is negative since it favours the minority spin.", "The magnetic order is undecided, since a rougher run with opposed spins, which are slight within the atomic spheres, ended near or below parallel spins and wasn't followed up. The values are for the lowest of the other states. DFT often gives a metal weak moments that the real one lacks, so this one's may not be real.", "No state is clearly lower than this one, of those found from 11 collinear starts. One rougher run, whose opposed spins are slight within the atomic spheres, ended 0.1 meV per magnetic atom below parallel spins, and isn't counted among the other states. The atoms that count as magnetic here are 2/3 of the La and all of the Ni."]}}